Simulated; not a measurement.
{"formula": "RhPdAl2", "space_group": "P4/mmm", "property": "plasma frequency and Fermi velocity", "method": {"name": "r²SCAN", "program": "The DFT code and BoltzTraP2 26.3.1", "known_error": "In our tests on 28 metals, its plasma frequencies missed the measured ones by 13% in the median and were mostly too high, most of all in the magnets Fe and FeSn, at 1.7 and 2.6 times the measured."}, "notes": ["BoltzTraP2 interpolated the bands from 324 irreducible k-points. The sums over the Fermi surface are at 300 K, without spin–orbit coupling. The plasma frequency is Drude's, unscreened. All electrons are taken to have one mean free path λ, which isn't calculated. Correlations that make electrons heavier are left out."], "structure": {"cell": {"a": 2.948, "c": 6.322}, "sites": [["Rh", "1a", 0, 0, 0], ["Pd", "1b", 0, 0, 0.5], ["Al", "2h", 0.5, 0.5, 0.2413]], "relaxed_in": "r²SCAN", "starting_structure": "a calculated one from the Alexandria database"}, "values": {"plasma_frequency_eV": 5.61, "rms_fermi_velocity_1e5_m_per_s": 8.12, "resistivity_times_mean_free_path_1e-16_ohm_m2": 13.7, "lowest_plasma_frequency_eV": 4.71, "highest_plasma_frequency_eV": 7.08, "resistivity_times_mean_free_path_along_best_axis_1e-16_ohm_m2": 9.4, "resistivity_times_mean_free_path_along_worst_axis_1e-16_ohm_m2": 17.8}, "ground_state": {"method": "r²SCAN", "program": "dft", "energy_above_hull_meV_per_atom": 39, "magnetic_order": "none"}, "notes_on_the_results": {"notes": ["The plasma frequency is 4.71 eV in the ab plane and 7.08 along c, with a root mean square of 5.61. On their own k-mesh, these sums have 0.25 states per eV and atom at the Fermi level.", "The resistivity times λ is 17.8 × 10⁻¹⁶ Ω m² in the ab plane and 9.40 along c, with a harmonic mean of 13.7."]}, "run_times": {"this_property": ["r²SCAN single point with band energies, 3 runs (4 atoms, 784 k-points): from 7 s (bands at 126 k-points) to 10 s (bands at 320 k-points) on 4 vCPUs (AMD EPYC), summing to 24 s.", "BoltzTraP2, band interpolation and Boltzmann transport, 2 runs (4 atoms, 5 bands): 10 s (126 irreducible k-points) and 10 s (324 irreducible k-points) on 4 vCPUs (Intel Xeon).", "Together these used 2.9 vCPU-minutes."]}}